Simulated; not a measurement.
{"title": "A matched pair for the selective deposition of Co: CCTBA, with no inhibitor, on Cu(111) and on SiOCH", "precursor": "CCTBA [dicobalt hexacarbonyl tert-butylacetylene]", "co-reactant": "H₂ [hydrogen]", "series": ["Selective deposition: each precursor, with no inhibitor, on two surfaces. The first is bare Cu(111), and the second is methylated amorphous SiO₂ (a model of SiOCH), with 2.8 Si–CH₃ and 1.4 OH per nm²"], "method": "Plane-wave PAW DFT, on periodic slabs. Learned potentials quenched any glass and proposed the poses and paths, and r²SCAN+rVV10 refined the lowest, so it gives the structures, bond lengths and charges. The other functionals' energies are single points on those structures, with hybrids only where the slab has a gap. A lower pose or path may exist, and only a few sorts of first reaction were searched.", "known_errors": "Such calculations failed our test of whether they predict a measured selectivity. A kinetic rule, which we fixed beforehand, turned their energies into a call of growth on one surface, on the other, or with no selectivity. It was right for 22 of 50 published cases (44%), where always saying “no selectivity” is right for 25. Of the 25 selective cases it got 6 and had 3 backwards, and it called 9 of the other 25 selective. Where all the functionals agreed it was right for 19 of 38. On 24 further cases it got 11, as does that same guess. This tests the slabs, the energies and that rule together, and says nothing of any one energy's accuracy. The simpler comparisons of rates that are given here weren't tested themselves, and neither they nor the methods' agreement should be read as a forecast of whether or where a film grows. Each surface is one small, ideal patch, which is taken to stay as it is. A rate is that of the most reactive site that was found, however scarce, so a face with few such sites can seem as reactive as one with many. Steps, grain boundaries, dirt, later reactions, the precursor's decomposition in the gas and the growth of nuclei are left out, so a ratio of first steps' rates isn't a film's selectivity. This method's transition states missed our check against measurements: r²SCAN+rVV10 put 18 of 19, mostly of small molecules on silicon and metals, lower against the gas than experiments do, and was off by 0.38 eV on average (76% of their mean size, or 3.7 decades in a rate at 250 °C), and rev-vdW-DF2 by 0.30 eV (59%). A second check judged r²SCAN+rVV10's mean errors by pass marks that we fixed beforehand. Its measurements are mostly of small molecules, and its desorptions mostly of weakly bound ones, near 200 K. The 55 free-energy barriers to desorption from metals were 22% off, mostly too high, which passes, but is no better than guessing one value for all (rev-vdW-DF2 was 30% off, mostly too low, and misses). Without Au and Ag r²SCAN+rVV10's error is 32%, which would miss. The 31 on bare oxides and graphite were 18% off, which passes (rev-vdW-DF2 was 29% off, and misses). The 20 prefactors of desorption were 1.5 decades off, mostly too high, which only just passes, but is no better than guessing one value for all. The 16 free-energy barriers to a first reaction on metals were 26% off, mostly too low, which misses (rev-vdW-DF2 was 26% off, mostly too low, and misses). The 14 free-energy barriers to a layer's decomposition on metals were 51% off, mostly too high, which misses, and is no better than guessing one value for all (rev-vdW-DF2 was 50% off, and misses). The worst was four times too high, in a perfect layer that left its fragments no free site, and 3 more layers gave no value. The 10 chances that a precursor reacts at a collision were 4.2 decades off, too high in 8, which misses, and is no better than guessing one value for all (rev-vdW-DF2 was 4.0 decades off, too high in 8, and misses). About half of those references are our estimates from the dose that saturates a face, whereas the calculation is for its best site. The 12 chances that H₂ or CH₄ reacts at a collision with a metal were 1.6 decades off, too high in 12, which passes (rev-vdW-DF2 was 1.0 decades off, too high in 10, and passes). The 43 full layers' densities were 27% off, which misses. On metals the outcome was right for 42 of 43 molecules that react on heating, and 18 of 27 that leave whole, which misses. Another 5 of its slowest cases hadn't ended. No rate was checked for a precursor of Mo, Ru or Hf, on a native oxide, or for any precursor on a layer. The SiOCH slab may not be in its lowest form. ", "definitions": "Energies are electronic ones, in eV, with no zero-point term. A binding energy, a top and a reaction energy count from the surface and the molecule apart, and are negative where they lie lower. A reaction's top is its highest saddle, or what stands in for one, and its products may lie higher still. Its barrier is that top above the whole molecule's bound state, as it's given. No barrier was searched between that state and the gas or a path's start, so the desorption barrier is taken as the binding's size. A reaction's values are those of the site where its path was followed, and its product may lie lower at another. A table of the fastest reaction's rates takes each method's own fastest at each temperature. A star marks what is bound to the surface, and ·H a molecule or ligand that has taken up a hydrogen.", "rates": {"about": "Rates are by transition-state theory, from each named method's energies on r²SCAN+rVV10's structures, with a value for each temperature. The spread is the range of the methods' logarithms. rev-vdW-DF2 and optB88-vdW are close kin, so their agreement shows little. Gases are ideal, with their translation, rigid rotation, symmetry number and spin. Calculated vibrations are r²SCAN+rVV10's harmonic ones, of the whole molecule and of the surface's light atoms that it engages. A small imaginary one counts as real, and any under 50 cm⁻¹ is raised to that. Estimated vibrations come from a rule of ours, which turns a gas's rigid motions into soft vibrations and is fitted to calculated ones, so their prefactors are only typical ones. On 919 calculated states, most of them outside that fit, it misses the free energy's thermal part by 12% on average (about 13-fold in a rate at 280 °C), and by far more with bulky ligands, so it's shifted to match a like calculated state where there is one. Every site is taken to cover 0.2 nm², to match the calculated one, to ignore its neighbours and to trap each molecule that strikes it while it's empty. Desorption follows from that by detailed balance. “At once” marks a constant over kT/h, about 10¹³ s⁻¹, where this theory fails and no spread is given. A reaction's rate is how fast an unreacted site is converted for good, if that were its only reaction. A product can fall back until its by-product leaves, or until a further step uses it up, which is assumed to take a second. Only the time that a site spends unreacted is counted, so a rate can exceed that step's. An H atom that splits off an arriving molecule on a metal is assumed not to return. The rate includes the wait for a molecule, so it can't exceed the collisions, and methods that all reach that limit may still differ on the barrier. Tunnelling, other conformers and a weakly bound molecule's free gliding are left out, so the spread isn't the whole error. These are single steps on an ideal face, and not rates of growth.", "celsius": [150, 250, 350], "pressures_Pa": {"precursor": 10, "co-reactant": 100}}, "surfaces": {"Cu(111)": {"is": "bare Cu(111)", "work_function_eV": {"r²SCAN+rVV10": 4.94}}, "SiOCH": {"is": "methylated amorphous SiO₂ (a model of SiOCH), with 2.8 Si–CH₃ and 1.4 OH per nm²", "note": "This is one patch of 1.5 nm² of one glass, whose sites differ from each other and from other patches'. It has strained small rings, and hollows about 5 Å deep. Its methyls are all on top, where a real low-k film also has them inside, and often pores.", "slab's_band_edges_from_the_vacuum_eV": {"r²SCAN+rVV10": {"highest_filled": -7.73, "lowest_empty": -1.43}, "HSE06-D3(BJ)": {"highest_filled": -8.57, "lowest_empty": -1.24}}}}, "precursor_on_the_clean_surfaces": {"SiOCH": {"cell": "1.45 nm², 109 atoms before the gas, 1×1 k-points and 540 eV", "whole_molecule": {"held_by": "no bond or hydrogen bond, going by distances", "shortest_distances_Å": {"its Co to the face's H": 2.62}, "bader_charge_of_the_bound_molecule_e": 0.02, "binding_energy_eV": {"r²SCAN+rVV10": -0.75, "rev-vdW-DF2": -0.66, "optB88-vdW": -0.97, "HSE06-D3(BJ)": -0.85, "ωB97M-V": -0.82, "spread": "0.31 eV (41%)"}, "vibrations": "calculated", "desorption": {"log10_prefactor_per_second_at_250_C": 18.5, "log10_rate_constant_per_second": {"r²SCAN+rVV10": [10.8, 12.3, "at once"], "rev-vdW-DF2": [12.0, "at once", "at once"], "optB88-vdW": [8.2, 10.2, 11.5], "HSE06-D3(BJ)": [9.7, 11.4, 12.5], "ωB97M-V": [10.1, 11.7, 12.8], "spread": [3.8, null, null]}}}, "fastest_reaction_by_r²SCAN+rVV10_at_250_C": {"equation": "CCTBA → Co₂(CO)₅(C₆H₁₀)* + CO", "doubts": ["Some of these results are doubtful; see the notes after them."], "sort": "loss of its CO to the gas", "lengths_at_its_top_Å": {"Co–C, parting": 5.4, "Co–O, forming": 2.67}, "barrier_eV": {"rev-vdW-DF2": 1.48, "optB88-vdW": 1.44, "HSE06-D3(BJ)": 1.35, "ωB97M-V": 1.26}, "reaction_energy_with_the_by_product_in_the_gas_eV": {"r²SCAN+rVV10": 0.89, "rev-vdW-DF2": 0.95, "optB88-vdW": 0.61, "HSE06-D3(BJ)": 0.47, "ωB97M-V": 0.23, "spread": "0.72 eV (81%)"}, "vibrations": "calculated and estimated", "log10_prefactor_per_second_at_250_C": 11.4, "notes_on_the_results": {"doubts": ["A constrained structure stands in for its transition state, so its rate is rough."]}}, "log10_rate_of_the_fastest_reaction_per_site_per_second": {"rev-vdW-DF2": [-14.6, -12.4, -11.0], "optB88-vdW": [-10.4, -9.0, -8.1], "HSE06-D3(BJ)": [-10.8, -9.4, -8.4], "ωB97M-V": [-10.1, -8.8, -7.9]}, "other_reactions": [{"equation": "O–H* + CCTBA → O–Co₂(CO)₆(C₆H₁₀·H)*", "doubts": ["Its top is the highest structure on the lowest way through all that DFT's search calculated, and may be no true saddle."], "r²SCAN+rVV10": {"reaction_energy_eV": 0.18}, "notes_on_the_results": {"doubts": ["At 250 °C its product mostly falls back."]}}]}}, "co_reactant_on_the_clean_surface": {"Cu(111)": {"cell": "0.88 nm², 64 atoms before the gas, 4×4 k-points and 510 eV", "whole_molecule": {"held_by": "no bond or hydrogen bond, going by distances", "shortest_distances_Å": {"its H to the face's Cu": 2.99}, "bader_charge_of_the_bound_molecule_e": -0.01, "binding_energy_eV": {"r²SCAN+rVV10": -0.04, "rev-vdW-DF2": -0.04, "optB88-vdW": -0.06, "spread": "0.02 eV"}, "vibrations": "calculated", "desorption": {"log10_prefactor_per_second_at_250_C": 11.4, "log10_rate_constant_per_second": {"r²SCAN+rVV10": [11.9, 11.8, 11.7], "rev-vdW-DF2": [12.0, 11.9, 11.8], "optB88-vdW": [11.8, 11.7, 11.6], "spread": [0.2, 0.2, 0.2]}}}, "fastest_reaction_by_r²SCAN+rVV10_at_250_C": {"equation": "H₂ → H* + H*", "doubts": ["Some of these results are doubtful; see the notes after them."], "sort": "scission of its H–H bond", "lengths_at_its_top_Å": {"H–H, parting": 0.91}, "bader_charge_of_the_gas's_atoms_at_its_end_e": -0.6, "barrier_eV": {"r²SCAN+rVV10": 0.37, "rev-vdW-DF2": 0.57, "optB88-vdW": 0.68, "spread": "0.31 eV (84%)"}, "top_eV": {"r²SCAN+rVV10": 0.33, "rev-vdW-DF2": 0.53, "optB88-vdW": 0.62, "spread": "0.29 eV (88%)"}, "reaction_energy_eV": {"r²SCAN+rVV10": -0.73, "rev-vdW-DF2": -0.38, "optB88-vdW": -0.28, "spread": "0.45 eV (62%)"}, "vibrations": "calculated", "log10_prefactor_per_second_at_250_C": 9.6, "notes_on_the_results": {"doubts": ["By r²SCAN+rVV10 at 250 °C its H could return within a second, so its rate holds only if that H is carried off.", "Its reaction energy is that of a lower form of the product, to which no way was calculated."]}}, "log10_rate_of_the_fastest_reaction_per_site_per_second": {"r²SCAN+rVV10": [0.7, 1.4, 1.8], "rev-vdW-DF2": [-1.7, -0.6, 0.2], "optB88-vdW": [-2.8, -1.5, -0.6], "spread": [3.5, 2.9, 2.4]}}}, "run_times": {"about": "Measured hours of all the calculations that this pair draws on, most of which other records share. A card is a GPU.", "programs": ["dft", "dft", "PET-MAD-S 1.6.0", "dft-python", "simple-dftd3 1.7"], "r²SCAN+rVV10": {"core_hours": 2475.14}, "rev-vdW-DF2": {"core_hours": 218.61}, "optB88-vdW": {"core_hours": 221.89}, "HSE06-D3(BJ)": {"core_hours": 37.49}, "ωB97M-V": {"core_hours": 371.36, "card_hours": 0.01}, "searches, and other runs": {"core_hours": 577.31, "card_hours": 0.1}}}